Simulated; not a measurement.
{"formula": "Sc3SbPO", "space_group": "P2_1/m", "property": "plasma frequency and Fermi velocity", "method": {"name": "r²SCAN", "program": "The DFT code and BoltzTraP2 26.3.1", "known_error": "In our tests on 28 metals, its plasma frequencies missed the measured ones by 13% in the median and were mostly too high, most of all in the magnets Fe and FeSn, at 1.7 and 2.6 times the measured."}, "notes": ["BoltzTraP2 interpolated the bands from 615 irreducible k-points. The sums over the Fermi surface are at 300 K, without spin–orbit coupling. The plasma frequency is Drude's, unscreened. All electrons are taken to have one mean free path λ, which isn't calculated. Correlations that make electrons heavier are left out."], "structure": {"cell": {"a": 8.081, "b": 3.811, "c": 8.228, "beta": 101.79}, "sites": [["Sc", "2e", 0.0753, 0.25, 0.3501], ["Sc", "2e", 0.3399, 0.25, 0.9851], ["Sc", "2e", 0.623, 0.25, 0.3447], ["Sb", "2e", 0.6748, 0.25, 0.7179], ["P", "2e", 0.1521, 0.25, 0.6716], ["O", "2e", 0.5923, 0.25, 0.0881]], "relaxed_in": "r²SCAN", "starting_structure": "a calculated one from the Alexandria database"}, "values": {"plasma_frequency_eV": 2.2, "rms_fermi_velocity_1e5_m_per_s": 3.17, "resistivity_times_mean_free_path_1e-16_ohm_m2": 34.1, "lowest_plasma_frequency_eV": 1.62, "highest_plasma_frequency_eV": 2.53, "resistivity_times_mean_free_path_along_best_axis_1e-16_ohm_m2": 27.1, "resistivity_times_mean_free_path_along_worst_axis_1e-16_ohm_m2": 54.5}, "ground_state": {"method": "r²SCAN", "program": "dft", "energy_above_hull_meV_per_atom": 94, "magnetic_order": "none"}, "notes_on_the_results": {"notes": ["The plasma frequency is 2.53 eV along b, 2.33 at 8° from the normal to the bc plane and 1.62 at 8° from c, with a root mean square of 2.20. On their own k-mesh, these sums have 0.38 states per eV and atom at the Fermi level.", "The resistivity times λ is 27.1 × 10⁻¹⁶ Ω m² along b, 30.6 at 9° from the normal to the bc plane and 54.5 at 9° from c, with a harmonic mean of 34.1."]}, "run_times": {"this_property": ["r²SCAN single point with band energies, 5 runs (12 atoms, 180 k-points): from 9 s (bands at 88 k-points) to 41 s (bands at 615 k-points) on 16 vCPUs, summing to 1.8 min.", "BoltzTraP2, band interpolation and Boltzmann transport, 3 runs (12 atoms, 5 bands): from 3 s (88 irreducible k-points) to 5 s (615 irreducible k-points) on 4 vCPUs (AMD EPYC), summing to 12 s.", "Together these used 29 vCPU-minutes."]}}